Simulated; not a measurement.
{"formula": "Pb2HgO2BrCl", "space_group": "Cm", "property": "spin–orbit splittings at the band edges", "method": {"name": "r²SCAN with spin–orbit coupling", "program": "dft", "known_error": "In our tests on 11 semiconductors with no atom heavier than tellurium, r²SCAN's split-off energies were typically 5% under the measured ones (in Carrier and Wei, arXiv:cond-mat/0403409), while its gaps are usually too narrow, and its spin splittings have had only one test against measurement (Sakano et al., arXiv:1205.3005)."}, "notes": ["The bands, and so the gap, were made self-consistent with spin–orbit coupling, with no atom moved.", "Coordinates of k are in the reciprocal axes of the conventional cell.", "The remaining notes are on the crystal's structure and ground state.", "The gap in r²SCAN is typically 20 to 30% too narrow, by our tests.", "With spin–orbit coupling a gap in r²SCAN is usually too narrow, so it needn't be nearer the real one than the gap without."], "values": {"r²SCAN_gap_without_the_coupling_eV": 2.63, "r²SCAN_gap_with_the_coupling_eV": 2.42, "valence_top_at": "zone-boundary point k = (1, 0, 0)", "conduction_bottom_at": "near k = (0, 0.33, 0.01)", "valence_spin_splitting_meV": 0, "valence_spin_splitting_coefficient_α_eV_Å": 0.11, "conduction_spin_splitting_meV": 9}, "structure": {"cell": {"a": 11.898, "b": 3.964, "c": 8.2, "beta": 123.32}, "sites": [["Pb", "2a", 0, 0, 0], ["Pb", "2a", 0.3622, 0, 0.5315], ["Hg", "2a", 0.181, 0, 0.7627], ["O", "2a", 0.373, 0, 0.826], ["O", "2a", 0.9915, 0, 0.7067], ["Br", "2a", 0.7567, 0, 0.1095], ["Cl", "2a", 0.6302, 0, 0.4416]], "relaxed_in": "r²SCAN", "starting_structure": "a calculated one from the Open Quantum Materials Database"}, "ground_state": {"method": "r²SCAN", "program": "dft", "energy_above_hull_meV_per_atom": 2, "magnetic_order": "none"}, "notes_on_the_results": {"notes": ["Without the coupling, neither edge is a threefold level that lies clear of the other bands, so no split-off energy is given.", "Spins at the valence edge: the band's two branches lie within 1 meV of each other. Near the zone-boundary point k = (1, 0, 0) they part by 2αk, with a linear coefficient α of 0.11 eV Å along [0 1 0], 0.06 roughly along [1 0 −3], and next to nothing at right angles to both. The spins mix Rashba's pattern with Dresselhaus's. Their component along any one axis makes up at most 76% of their squared length, with each direction of k weighted by its splitting squared. Rashba's pattern makes up 35% of the spins' squared length, with the same weights.", "Spins at the conduction edge: the band's two branches lie 9.2 meV apart. The edge is a valley away from the k-points at which time reversal makes them meet, so it has no linear coefficient. Of such points the band comes nearest to the edge at the zone-boundary point k = (1, 0, −0.5), 94 meV higher, near which its branches part by 2αk, with α of 0.35 eV Å along [3 0 −2] and next to nothing across it."]}, "run_times": {"this_property": ["r²SCAN+SOC single point with band energies (7 atoms, 60 k-points, with a search for the band edges over many further k-points): 46 s on 16 vCPUs (Intel Xeon)."]}}